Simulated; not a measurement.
{"formula": "Ba2Ca2P2O", "space_group": "I4/mmm", "property": "lattice thermal conductivity", "of": {"temperature_K": 300}, "method": {"name": "the phonons' Boltzmann equation with three-phonon, four-phonon and isotope scattering, and wave-like tunnelling between branches, on forces from r²SCAN+rVV10", "program": "The DFT code, phono3py 4.13 and FourPhonon 1.3, with our own scripts for the force constants", "known_error": "In our test of r²SCAN near 300 K on 44 crystals that are bonded in three dimensions, it lay typically 13% above single crystals' measured values and 50% above polycrystals', and one in ten was off by a factor of 2."}, "notes": ["The crystal is taken as perfectly ordered, and any mixing of its elements on one kind of site, as in a solid solution, would usually lower the conductivity, and greatly if their masses differ widely.", "The conductivity is a mean over directions, for the perfect lattice as it is at 0 K, whether or not that survives to this temperature.", "The force constants were fitted to the forces in 98 randomly displaced supercells, with Born charges found by perturbation theory with r²SCAN.", "The strongest bonds set the cubic forces' share, which says little of a loosely held atom.", "The carriers' medians are weighted by the heat that each mode carries, and that of the free path needn't be the product of the other two. These medians follow whichever modes still carry the heat, so more scattering can raise them.", "Branches are counted from the lowest at each wavevector.", "The phonons' mesh has 1,350 wavevectors, and a listed mode's share of the heat is that of all its equivalent wavevectors together. The modes nearest Γ also stand for the longer waves that the mesh misses, so their shares, and those of the lowest frequencies, depend on the mesh.", "Tunnelling between branches is in the conductivity, and is left out of the shares of the heat and of the medians.", "Wavevectors q are in the reciprocal axes of the conventional cell."], "caution": "Some of these results are doubtful; see the notes after them.", "values": {"conductivity_W_per_m_K": 4.5, "conductivity_by_axis_W_per_m_K": {"a": 5.3, "b": 5.3, "c": 3.0}, "isotopically_pure_conductivity_W_per_m_K": 4.6, "conductivity_in_100_nm_grains_W_per_m_K": 2.8, "conductivity_by_axis_within_one_100_nm_grain_W_per_m_K": {"a": 3.5, "b": 3.5, "c": 1.5}, "frequency_below_which_heat_is_carried_in_100_nm_grains_cm-1": {"50%": 68, "90%": 277}, "percent_of_heat_by_the_lowest_three_branches_in_100_nm_grains": 51, "lattice_thermal_diffusivity_mm2_per_s": 3.0, "isochoric_heat_capacity_MJ_per_m3_K": 1.51, "heat_carriers": {"median_free_path_nm": 60, "median_speed_km_per_s": 2.6, "median_lifetime_ps": 22, "percent_of_heat_capacity_that_carries_half_the_heat": 0.81}, "frequency_below_which_heat_is_carried_cm-1": {"50%": 47, "90%": 212}, "percent_of_heat_by_frequency_cm-1": {"0 to 50": 52, "50 to 100": 25, "100 to 150": 5, "150 to 200": 7, "200 to 250": 3, "250 to 300": 3, "over 300": 5}, "percent_of_heat_by_branch": {"1": 25, "2": 20, "3": 24, "4": 3, "5": 4, "6": 1, "7 to 21": 23}, "modes_that_carry_the_most_heat": [{"branch": 3, "at": "q = (1/15, 0, 0)", "equivalent_wavevectors": 4, "frequency_cm-1": 25, "speed_km_per_s": 5.1, "lifetime_ps": 65, "percent_of_heat": 4.1}, {"branch": 1, "at": "q = (1/15, 0, 0)", "equivalent_wavevectors": 4, "frequency_cm-1": 12, "speed_km_per_s": 2.6, "lifetime_ps": 230, "percent_of_heat": 3.8}, {"branch": 3, "at": "q = (1/15, 1/15, 1/3)", "equivalent_wavevectors": 8, "frequency_cm-1": 44, "speed_km_per_s": 4.4, "lifetime_ps": 33, "percent_of_heat": 3.0}, {"branch": 3, "at": "q = (1/15, 0, 1/3)", "equivalent_wavevectors": 8, "frequency_cm-1": 38, "speed_km_per_s": 4.4, "lifetime_ps": 27, "percent_of_heat": 2.9}, {"branch": 1, "at": "q = (1/15, 0, 1/3)", "equivalent_wavevectors": 8, "frequency_cm-1": 24, "speed_km_per_s": 3.0, "lifetime_ps": 60, "percent_of_heat": 2.9}, {"branch": 3, "at": "q = (2/15, 1/15, 1/3)", "equivalent_wavevectors": 16, "frequency_cm-1": 59, "speed_km_per_s": 3.8, "lifetime_ps": 24, "percent_of_heat": 2.5}, {"branch": 1, "at": "q = (0, 0, 1/3)", "equivalent_wavevectors": 2, "frequency_cm-1": 16, "speed_km_per_s": 2.4, "lifetime_ps": 210, "percent_of_heat": 2.2}, {"branch": 2, "at": "q = (0, 0, 1/3)", "equivalent_wavevectors": 2, "frequency_cm-1": 16, "speed_km_per_s": 2.4, "lifetime_ps": 210, "percent_of_heat": 2.2}], "heat_capacity_weighted_anharmonic_linewidth_percent_of_frequency": 2.1, "cubic_forces_at_classical_thermal_displacements_percent_of_harmonic": 16, "four_phonon_percent_of_heat_carrying_phonons_scattering": 9, "tunnelling_percent_of_conductivity": 4}, "structure": {"cell": {"a": 4.629, "c": 16.609}, "sites": [["Ba", "4e", 0, 0, 0.1706], ["Ca", "4c", 0, 0.5, 0], ["P", "4e", 0, 0, 0.3759], ["O", "2a", 0, 0, 0]], "relaxed_in": "r²SCAN+rVV10", "starting_structure": "a calculated one, made by putting other elements into a structure from the Materials Project or the Crystallography Open Database and relaxing it with the learned potential PET-OMat"}, "ground_state": {"method": "r²SCAN+rVV10", "program": "dft", "energy_above_hull_meV_per_atom": 0, "magnetic_order": "none"}, "notes_on_the_results": {"notes": ["The conductivity would be 11% higher without four-phonon scattering, and 1% lower in the relaxation-time approximation.", "Our own correction for the longest sound waves, which phono3py's mesh samples poorly, gives 12% of the conductivity.", "The grains' walls are taken to scatter every phonon. The conductivity in grains includes 0.16 W/(m K) of tunnelling, which was calculated again with the walls' scattering added to the modes' widths. The values by axis within one grain include tunnelling.", "Tunnelling isn't calculated again for the mean values without four-phonon scattering and with one isotope of each element, but is held at 0.16 W/(m K).", "By the fitted force constants, the lowest optical mode at Γ is 73 cm⁻¹, moving the atoms mostly perpendicular to c, with 96% of its kinetic energy on Ba; and the lowest mode of the waves that double the cell, at the zone-boundary point q = (0, 0, 1), is 39 cm⁻¹, moving the atoms mostly perpendicular to c, with 53% of its kinetic energy on Ba, 25% on Ca and 18% on P. Under 40 cm⁻¹ the fit can be off by tens of cm⁻¹, and can hide a weak instability. A mode can be low because its atoms are heavy, so these shares needn't show which atom is held most loosely.", "A separate calculation of its harmonic spectrum, by frozen waves, found no imaginary mode at its own wavevectors.", "The remaining notes are on the crystal's structure and ground state.", "At its size, the gap in r²SCAN+rVV10 is typically 20 to 40% too narrow, by our tests, and can be under half the real one."]}, "run_times": {"this_property": ["Drawing of randomly displaced supercells: 1 s on 4 vCPUs (AMD EPYC).", "r²SCAN+rVV10 single point, 60 runs: from 8 s (35 atoms, 8 k-points) to 23 s (35 atoms, 3×3×3 k-mesh) on 16 vCPUs (AMD EPYC), summing to 11 min.", "r²SCAN+rVV10 single point, 42 runs: from 14 s (21 atoms, 12 k-points) to 23 s (28 atoms, 8 k-points) on 4 vCPUs (AMD EPYC), summing to 12 min.", "r²SCAN DFPT permittivity and Born charges with their ground state (7 atoms, 243 k-points, further k-points of its own for the field's response): 37 s on 16 vCPUs (AMD EPYC).", "phono3py and FourPhonon, phonon Boltzmann transport with three-phonon scattering and randomly sampled four-phonon processes, after a fit of force constants to given forces (7 atoms, 1,350 three-phonon q-points): 3.6 min on 16 vCPUs (AMD EPYC).", "Together these used 4.8 vCPU-hours."]}}